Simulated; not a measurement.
{"material": "amorphous Sc₂Zr₂O₇ on GaAs", "family": "amorphous oxides melted in DFT on cubic channels", "design": {"channel": "GaAs", "host": "Zr", "guest": "Sc", "share": 0.5, "nitrogen": 0}, "what": "one periodic stack of amorphous Sc₂Zr₂O₇ and GaAs(001), with two interfaces", "formula": "Ga48Sc24Zr24As40O96", "method": "A stack is periodic, with two abrupt interfaces on GaAs(001), and has no native oxide, interlayer, hydrogen or fixed charge. Both of the channel's faces end in Ga. The insulator has just enough extra anions to take the electrons of the faces' cut bonds. The insulator was first melted and quenched between the faces by the learned potential PET-MAD. It was melted again by Langevin dynamics in r²SCAN (420 eV, Γ point, steps of 3 fs, every mass set to 25 u), for 3.6 ps at 4500 K, and cooled over 8.1 ps. The channel was held as the potential had left it, and its outer three planes were freed below 1100 K. Then r²SCAN relaxed it for up to about eight steps at one k-point, with the channel's inner planes held, and lined up the two sides by the potentials at their atoms. The insulator's edges are medians over 6 cells of the glass alone, which PET-MAD quenched and r²SCAN relaxed. They are from PBE0 with 1/ε∞ of exact exchange, in one snapshot of PET-MAD's zero-point and 300 K vibrations. The channel's edges are HSE06's at r²SCAN's lattice, with the valence edge raised as spin–orbit coupling raises r²SCAN's. The code is our DFT code, but for the channel's lattice and spin–orbit shift and the glass's ε∞, which are VASP's.", "check_against_measurements": {"summary": "This method failed its check, on eight pairs whose measured values were already known, all by internal photoemission in one group. The insulator's conduction edge over the channel's valence edge was 0.46 eV off about its mean miss (root mean square), where 0.35 was asked. The same stacks gave about 0.6 without the DFT melt, and one value for every pair would give 0.22. The edge lay 0.4 eV too low on silicon, on average, with ZrO₂'s 0.9 eV too low, and 0.4 eV too high on Ge and GaAs. Barriers for holes weren't scored. The channel's gap, which the barrier for electrons subtracts, is unchecked, as are the density, the permittivity and the bonds.", "properties": {}}, "caveats": ["The channel's faces keep much of the shape that the potential gave them. In trials, about three quarters of silicon's bonds to the insulator outlasted the DFT melt, and a third of Ge's and GaAs's. A silica-rich glass may melt only in part, as half or more of a silica layer's bonds outlasted it too.", "A stack has a gap if r²SCAN gives it over 0.3 eV at its one k-point. The others are averaged in, and the mean is unsound if they are the majority.", "By our own rule, a cell is partly crystallised if its cations' strongest Bragg peak is over half a perfect crystal's. Glassy ones have 0.15 to 0.4 of it, and some lie between.", "The hybrid's gaps of these glasses can miss those of real films by about 2 eV either way. Silica's is 9.9 eV against a measured 8.9 (Afanas'ev and Stesmans, 2000)."], "this_stack": {"electron_barrier_ev": 1.614, "hole_barrier_ev": 2.95, "r2scan_gap_at_one_k_point_ev": 1.788}, "mean_of_all_stacks": {"electron_barrier_ev": 1.726, "hole_barrier_ev": 2.839, "percent_with_a_gap": 100.0}, "partly_crystallised": false, "strongest_bragg_peak_of_the_cations": 0.248, "mean_atom_of_the_channel_faces": {"bonds_to_insulator_anions": 2.062, "bonds_to_insulator_cations": 0.0, "bonds_along_the_face": 0.0, "share_with_under_four_bonds": 0.0}, "largest_force_left_ev_angstrom": 0.241, "without_the_dft_melt": {"electron_barrier_ev": 1.536, "hole_barrier_ev": 3.028}, "share_of_face_bonds_that_outlasted_the_dft_melt": 0.47, "share_of_insulator_bonds_that_outlasted_it": 0.14, "oxygen_oxygen_bonds": 0, "structure_from_learned_potential": {"lattice_angstrom": [[11.336, 0.0, 0.0], [0.0, 11.336, 0.0], [0.0, 0.0, 31.029]], "sites_fractional": [["Ga", 0.0418, 0.0003, 0.4739], ["Ga", 0.236, 0.233, 0.4687], ["Ga", 0.9838, 0.4829, 0.4526], ["Ga", 0.2766, 0.7638, 0.4571], ["Ga", 0.4797, 0.9674, 0.4514], ["Ga", 0.7752, 0.2604, 0.4461], ["Ga", 0.5293, 0.5024, 0.4571], ["Ga", 0.7288, 0.7289, 0.4614], ["As", 0.1286, 0.3636, 0.4144], ["As", 0.3775, 0.1322, 0.416], ["As", 0.1331, 0.8786, 0.4136], ["As", 0.3845, 0.6188, 0.4137], ["As", 0.6288, 0.3721, 0.4073], ["As", 0.8918, 0.1077, 0.414], ["As", 0.6253, 0.8625, 0.4097], ["As", 0.8766, 0.6335, 0.4132], ["Ga", 0.9991, 0.244, 0.3665], ["Ga", 0.2531, 0.0043, 0.3672], ["Ga", 0.0045, 0.7566, 0.367], ["Ga", 0.2508, 0.4967, 0.3679], ["Ga", 0.4981, 0.2486, 0.3652], ["Ga", 0.7539, 0.0003, 0.3668], ["Ga", 0.4984, 0.7448, 0.3641], ["Ga", 0.7542, 0.5057, 0.3654], ["As", 0.125, 0.125, 0.3197], ["As", 0.375, 0.375, 0.3197], ["As", 0.125, 0.625, 0.3197], ["As", 0.375, 0.875, 0.3197], ["As", 0.625, 0.125, 0.3197], ["As", 0.875, 0.375, 0.3197], ["As", 0.625, 0.625, 0.3197], ["As", 0.875, 0.875, 0.3197], ["Ga", 0.0, 0.0, 0.274], ["Ga", 0.25, 0.25, 0.274], ["Ga", 0.0, 0.5, 0.274], ["Ga", 0.25, 0.75, 0.274], ["Ga", 0.5, 0.0, 0.274], ["Ga", 0.75, 0.25, 0.274], ["Ga", 0.5, 0.5, 0.274], ["Ga", 0.75, 0.75, 0.274], ["As", 0.125, 0.375, 0.2283], ["As", 0.375, 0.125, 0.2283], ["As", 0.125, 0.875, 0.2283], ["As", 0.375, 0.625, 0.2283], ["As", 0.625, 0.375, 0.2283], ["As", 0.875, 0.125, 0.2283], ["As", 0.625, 0.875, 0.2283], ["As", 0.875, 0.625, 0.2283], ["Ga", 0.0, 0.25, 0.1827], ["Ga", 0.25, 0.0, 0.1827], ["Ga", 0.0, 0.75, 0.1827], ["Ga", 0.25, 0.5, 0.1827], ["Ga", 0.5, 0.25, 0.1827], ["Ga", 0.75, 0.0, 0.1827], ["Ga", 0.5, 0.75, 0.1827], ["Ga", 0.75, 0.5, 0.1827], ["As", 0.125, 0.125, 0.137], ["As", 0.375, 0.375, 0.137], ["As", 0.125, 0.625, 0.137], ["As", 0.375, 0.875, 0.137], ["As", 0.625, 0.125, 0.137], ["As", 0.875, 0.375, 0.137], ["As", 0.625, 0.625, 0.137], ["As", 0.875, 0.875, 0.137], ["Ga", 0.0024, 0.0084, 0.0887], ["Ga", 0.2518, 0.2495, 0.088], ["Ga", 0.9962, 0.5074, 0.0904], ["Ga", 0.2444, 0.7524, 0.0934], ["Ga", 0.4965, 0.0092, 0.0899], ["Ga", 0.7537, 0.2518, 0.0893], ["Ga", 0.4991, 0.5021, 0.0922], ["Ga", 0.7481, 0.7553, 0.0922], ["As", 0.1413, 0.4013, 0.0447], ["As", 0.3785, 0.1272, 0.037], ["As", 0.1338, 0.8796, 0.0454], ["As", 0.3862, 0.6476, 0.0505], ["As", 0.6247, 0.3804, 0.045], ["As", 0.8941, 0.1526, 0.039], ["As", 0.6354, 0.8949, 0.0474], ["As", 0.8748, 0.6403, 0.0451], ["Ga", 0.0275, 0.3047, 0.991], ["Ga", 0.2873, 0.9586, 0.9949], ["Ga", 0.9862, 0.7898, 0.9993], ["Ga", 0.2895, 0.5191, 0.0016], ["Ga", 0.4905, 0.2822, 0.9946], ["Ga", 0.776, 0.0062, 0.0023], ["Ga", 0.5088, 0.7738, 0.0035], ["Ga", 0.7143, 0.5433, 0.006], ["Sc", 0.6599, 0.6528, 0.9213], ["O", 0.4543, 0.4557, 0.7887], ["O", 0.7456, 0.2459, 0.8623], ["O", 0.6817, 0.5323, 0.8167], ["O", 0.3558, 0.8924, 0.4829], ["Zr", 0.0846, 0.3735, 0.8947], ["O", 0.08, 0.171, 0.651], ["O", 0.6152, 0.0401, 0.6585], ["O", 0.3002, 0.8369, 0.8768], ["O", 0.2746, 0.3309, 0.516], ["O", 0.3194, 0.8401, 0.7067], ["Sc", 0.4622, 0.7176, 0.7196], ["Sc", 0.1918, 0.536, 0.6367], ["O", 0.2621, 0.1494, 0.7231], ["O", 0.5565, 0.6918, 0.7727], ["O", 0.6396, 0.6035, 0.4826], ["O", 0.7165, 0.9807, 0.569], ["O", 0.0833, 0.5694, 0.8881], ["Zr", 0.2514, 0.2128, 0.6651], ["O", 0.0393, 0.537, 0.5059], ["Zr", 0.8531, 0.1899, 0.7416], ["O", 0.9354, 0.254, 0.795], ["O", 0.8961, 0.4903, 0.8654], ["O", 0.2393, 0.3826, 0.7631], ["O", 0.1074, 0.4259, 0.8287], ["O", 0.4412, 0.1585, 0.545], ["O", 0.0744, 0.6186, 0.6765], ["Zr", 0.0972, 0.0854, 0.9131], ["O", 0.8362, 0.1903, 0.6746], ["O", 0.7074, 0.6413, 0.6044], ["Sc", 0.7679, 0.0895, 0.6224], ["Zr", 0.1426, 0.4321, 0.5464], ["O", 0.778, 0.6167, 0.7129], ["O", 0.5073, 0.438, 0.512], ["Zr", 0.9496, 0.316, 0.6452], ["O", 0.099, 0.8459, 0.7613], ["O", 0.5056, 0.5491, 0.6953], ["O", 0.9919, 0.4251, 0.9503], ["O", 0.3104, 0.4812, 0.5784], ["O", 0.6216, 0.8267, 0.9238], ["O", 0.0007, 0.9829, 0.8206], ["Sc", 0.7389, 0.6677, 0.7729], ["O", 0.74, 0.8548, 0.7586], ["O", 0.4657, 0.2906, 0.7244], ["O", 0.3505, 0.0378, 0.6603], ["Zr", 0.6268, 0.5521, 0.5512], ["Sc", 0.0691, 0.7062, 0.53], ["O", 0.7256, 0.2297, 0.503], ["Sc", 0.8568, 0.3254, 0.5329], ["O", 0.83, 0.9387, 0.6699], ["O", 0.7094, 0.298, 0.77], ["O", 0.5284, 0.1044, 0.7977], ["Sc", 0.0663, 0.3742, 0.7699], ["O", 0.6318, 0.1866, 0.5938], ["Sc", 0.5994, 0.8581, 0.5473], ["O", 0.7715, 0.5326, 0.9502], ["O", 0.9448, 0.011, 0.6021], ["Sc", 0.5099, 0.5968, 0.8249], ["O", 0.118, 0.873, 0.6665], ["O", 0.4816, 0.06, 0.8889], ["Zr", 0.3714, 0.4492, 0.7231], ["O", 0.2629, 0.3733, 0.8908], ["Sc", 0.92, 0.9073, 0.7708], ["O", 0.9747, 0.3509, 0.7128], ["Zr", 0.8818, 0.112, 0.8453], ["O", 0.7456, 0.8007, 0.5145], ["O", 0.8661, 0.8857, 0.9768], ["Zr", 0.2272, 0.6813, 0.8927], ["O", 0.8761, 0.4821, 0.6487], ["O", 0.8819, 0.2355, 0.592], ["O", 0.1852, 0.9842, 0.9514], ["O", 0.9358, 0.0167, 0.9013], ["O", 0.1808, 0.0911, 0.4952], ["Sc", 0.3736, 0.098, 0.8384], ["O", 0.7137, 0.0571, 0.9489], ["Zr", 0.3148, 0.0046, 0.54], ["Sc", 0.3999, 0.4639, 0.9172], ["O", 0.0761, 0.5923, 0.7585], ["O", 0.2087, 0.0695, 0.5836], ["O", 0.7948, 0.0629, 0.7843], ["Zr", 0.4258, 0.346, 0.5625], ["Zr", 0.9957, 0.0004, 0.6662], ["O", 0.3311, 0.5795, 0.8537], ["Sc", 0.7915, 0.8979, 0.9143], ["O", 0.386, 0.2497, 0.6216], ["O", 0.5913, 0.7603, 0.6761], ["Zr", 0.6279, 0.9519, 0.8011], ["O", 0.2539, 0.8423, 0.5686], ["Sc", 0.6535, 0.5999, 0.6654], ["O", 0.5382, 0.8505, 0.8395], ["Sc", 0.2925, 0.4134, 0.8245], ["Zr", 0.7959, 0.3987, 0.8225], ["Zr", 0.3647, 0.0012, 0.729], ["O", 0.8976, 0.4869, 0.7789], ["O", 0.3088, 0.9759, 0.7911], ["O", 0.0445, 0.7081, 0.953], ["O", 0.4061, 0.8638, 0.9689], ["Zr", 0.4888, 0.0987, 0.6185], ["O", 0.5515, 0.4447, 0.5922], ["O", 0.3977, 0.2663, 0.829], ["Sc", 0.8814, 0.9015, 0.5474], ["O", 0.4536, 0.9492, 0.5839], ["Sc", 0.0413, 0.1329, 0.5655], ["O", 0.8005, 0.4859, 0.552], ["O", 0.3894, 0.4037, 0.9785], ["O", 0.2607, 0.3972, 0.6746], ["O", 0.2923, 0.5886, 0.9451], ["Sc", 0.8734, 0.5947, 0.5961], ["O", 0.9357, 0.7432, 0.5723], ["O", 0.1329, 0.6043, 0.5789], ["O", 0.1193, 0.7416, 0.8403], ["O", 0.8248, 0.7222, 0.9016], ["O", 0.5372, 0.5587, 0.8903], ["O", 0.7279, 0.0057, 0.8613], ["O", 0.5027, 0.6965, 0.5548], ["Sc", 0.2728, 0.876, 0.6347], ["O", 0.3027, 0.6937, 0.6324], ["O", 0.945, 0.061, 0.5186], ["O", 0.9685, 0.0509, 0.7293], ["Zr", 0.6334, 0.1496, 0.9042], ["O", 0.2051, 0.0603, 0.8611], ["O", 0.5952, 0.6452, 0.983], ["O", 0.0176, 0.8552, 0.503], ["O", 0.0359, 0.2964, 0.5337], ["Sc", 0.4685, 0.8842, 0.9002], ["Sc", 0.9367, 0.5365, 0.7113], ["O", 0.53, 0.9384, 0.7384], ["O", 0.0906, 0.3948, 0.6106], ["O", 0.1157, 0.2348, 0.9477], ["Sc", 0.6258, 0.1212, 0.5339], ["Zr", 0.3267, 0.6744, 0.5666], ["O", 0.3068, 0.6228, 0.7317], ["Zr", 0.0057, 0.605, 0.821], ["O", 0.5625, 0.981, 0.5026], ["O", 0.5514, 0.2696, 0.939], ["Zr", 0.1636, 0.7248, 0.7195], ["Zr", 0.1673, 0.9074, 0.8233], ["O", 0.8916, 0.7294, 0.8006], ["O", 0.873, 0.3755, 0.4698], ["Zr", 0.9301, 0.5914, 0.9267], ["Sc", 0.6714, 0.9041, 0.6958], ["O", 0.007, 0.2237, 0.8739], ["Zr", 0.5318, 0.2819, 0.7807], ["O", 0.244, 0.6771, 0.5069]]}, "structure_after_r2scan_melt": {"lattice_angstrom": [[11.336, 0.0, 0.0], [0.0, 11.336, 0.0], [0.0, 0.0, 31.029]], "sites_fractional": [["Ga", 0.026, 0.0172, 0.465], ["Ga", 0.2272, 0.2309, 0.4681], ["Ga", 0.976, 0.484, 0.455], ["Ga", 0.2665, 0.7751, 0.4551], ["Ga", 0.4684, 0.9957, 0.4585], ["Ga", 0.7604, 0.2595, 0.4573], ["Ga", 0.5263, 0.5285, 0.4561], ["Ga", 0.738, 0.7365, 0.4558], ["As", 0.1282, 0.372, 0.4165], ["As", 0.3597, 0.1304, 0.4128], ["As", 0.1229, 0.8843, 0.4119], ["As", 0.3791, 0.6322, 0.4127], ["As", 0.6213, 0.3697, 0.413], ["As", 0.8782, 0.1184, 0.4178], ["As", 0.6194, 0.8834, 0.4158], ["As", 0.8763, 0.63, 0.4105], ["Ga", 0.9984, 0.246, 0.3681], ["Ga", 0.2487, 0.9991, 0.3651], ["Ga", 0.0013, 0.7532, 0.3649], ["Ga", 0.2501, 0.5006, 0.3673], ["Ga", 0.4928, 0.2491, 0.3659], ["Ga", 0.7479, 0.0033, 0.3678], ["Ga", 0.5036, 0.7555, 0.3661], ["Ga", 0.7521, 0.5025, 0.3664], ["As", 0.125, 0.125, 0.3197], ["As", 0.375, 0.375, 0.3197], ["As", 0.125, 0.625, 0.3197], ["As", 0.375, 0.875, 0.3197], ["As", 0.625, 0.125, 0.3197], ["As", 0.875, 0.375, 0.3197], ["As", 0.625, 0.625, 0.3197], ["As", 0.875, 0.875, 0.3197], ["Ga", 0.0, 0.0, 0.274], ["Ga", 0.25, 0.25, 0.274], ["Ga", 0.0, 0.5, 0.274], ["Ga", 0.25, 0.75, 0.274], ["Ga", 0.5, 0.0, 0.274], ["Ga", 0.75, 0.25, 0.274], ["Ga", 0.5, 0.5, 0.274], ["Ga", 0.75, 0.75, 0.274], ["As", 0.125, 0.375, 0.2283], ["As", 0.375, 0.125, 0.2283], ["As", 0.125, 0.875, 0.2283], ["As", 0.375, 0.625, 0.2283], ["As", 0.625, 0.375, 0.2283], ["As", 0.875, 0.125, 0.2283], ["As", 0.625, 0.875, 0.2283], ["As", 0.875, 0.625, 0.2283], ["Ga", 0.0, 0.25, 0.1827], ["Ga", 0.25, 0.0, 0.1827], ["Ga", 0.0, 0.75, 0.1827], ["Ga", 0.25, 0.5, 0.1827], ["Ga", 0.5, 0.25, 0.1827], ["Ga", 0.75, 0.0, 0.1827], ["Ga", 0.5, 0.75, 0.1827], ["Ga", 0.75, 0.5, 0.1827], ["As", 0.125, 0.125, 0.137], ["As", 0.375, 0.375, 0.137], ["As", 0.125, 0.625, 0.137], ["As", 0.375, 0.875, 0.137], ["As", 0.625, 0.125, 0.137], ["As", 0.875, 0.375, 0.137], ["As", 0.625, 0.625, 0.137], ["As", 0.875, 0.875, 0.137], ["Ga", 0.0033, 0.0006, 0.0898], ["Ga", 0.2487, 0.2471, 0.0876], ["Ga", 0.9993, 0.4983, 0.0865], ["Ga", 0.2473, 0.7427, 0.0913], ["Ga", 0.4993, 0.0036, 0.0916], ["Ga", 0.7429, 0.2578, 0.0894], ["Ga", 0.5047, 0.4936, 0.0887], ["Ga", 0.7554, 0.7478, 0.0903], ["As", 0.1189, 0.3734, 0.0356], ["As", 0.3751, 0.115, 0.0414], ["As", 0.1238, 0.8667, 0.0443], ["As", 0.3649, 0.6054, 0.0459], ["As", 0.6124, 0.3672, 0.0385], ["As", 0.8805, 0.1328, 0.0446], ["As", 0.632, 0.8887, 0.0492], ["As", 0.8726, 0.6239, 0.0391], ["Ga", 0.0053, 0.2288, 0.9884], ["Ga", 0.2839, 0.951, 0.0008], ["Ga", 0.9741, 0.7779, 0.9954], ["Ga", 0.269, 0.4674, 0.9878], ["Ga", 0.4676, 0.2285, 0.9809], ["Ga", 0.7708, 0.9972, 0.9998], ["Ga", 0.5006, 0.7473, 0.0166], ["Ga", 0.7151, 0.5195, 0.9968], ["Sc", 0.2103, 0.4666, 0.8789], ["O", 0.512, 0.9973, 0.5831], ["O", 0.4239, 0.7475, 0.7982], ["O", 0.0696, 0.4029, 0.84], ["O", 0.9759, 0.7131, 0.5782], ["Zr", 0.9981, 0.2719, 0.8758], ["O", 0.9051, 0.5443, 0.7588], ["O", 0.5326, 0.2491, 0.6883], ["O", 0.6532, 0.614, 0.8219], ["O", 0.6991, 0.2549, 0.5146], ["O", 0.1547, 0.1643, 0.699], ["Sc", 0.429, 0.8137, 0.7376], ["Sc", 0.8748, 0.9139, 0.7304], ["O", 0.1219, 0.6359, 0.8706], ["O", 0.321, 0.3021, 0.8714], ["O", 0.6438, 0.6193, 0.4786], ["O", 0.8032, 0.0133, 0.5157], ["O", 0.4853, 0.9646, 0.7653], ["Zr", 0.9877, 0.1726, 0.7218], ["O", 0.9202, 0.4173, 0.5967], ["Zr", 0.6693, 0.0689, 0.5462], ["O", 0.4757, 0.4285, 0.7737], ["O", 0.2308, 0.369, 0.7457], ["O", 0.352, 0.2099, 0.6321], ["O", 0.3646, 0.1435, 0.7295], ["O", 0.1979, 0.3718, 0.6413], ["O", 0.1339, 0.7225, 0.6528], ["Zr", 0.7289, 0.2248, 0.9166], ["O", 0.8596, 0.6287, 0.6629], ["O", 0.4916, 0.283, 0.575], ["Sc", 0.5448, 0.1067, 0.7301], ["Zr", 0.0313, 0.3073, 0.6236], ["O", 0.6497, 0.6909, 0.6201], ["O", 0.0331, 0.0249, 0.7578], ["Zr", 0.2964, 0.3381, 0.5854], ["O", 0.9673, 0.3209, 0.6835], ["O", 0.4299, 0.9763, 0.8567], ["O", 0.119, 0.1225, 0.9682], ["O", 0.1526, 0.2392, 0.5743], ["O", 0.3613, 0.764, 0.8815], ["O", 0.3375, 0.6653, 0.711], ["Sc", 0.8524, 0.4116, 0.7257], ["O", 0.6917, 0.12, 0.8633], ["O", 0.4184, 0.5152, 0.6076], ["O", 0.3957, 0.447, 0.6952], ["Zr", 0.9591, 0.768, 0.6424], ["Sc", 0.771, 0.5181, 0.6266], ["O", 0.7357, 0.9242, 0.59], ["Sc", 0.8482, 0.4169, 0.5361], ["O", 0.2323, 0.9724, 0.582], ["O", 0.3454, 0.5145, 0.8312], ["O", 0.5542, 0.7965, 0.6907], ["Sc", 0.5828, 0.4071, 0.7192], ["O", 0.4968, 0.7318, 0.545], ["Sc", 0.4538, 0.6093, 0.6622], ["O", 0.1305, 0.3395, 0.9183], ["O", 0.2618, 0.907, 0.6911], ["Sc", 0.2182, 0.727, 0.9169], ["O", 0.9659, 0.1471, 0.6049], ["O", 0.9109, 0.2727, 0.7648], ["Zr", 0.1651, 0.7434, 0.7198], ["O", 0.9315, 0.1509, 0.8331], ["Sc", 0.761, 0.9441, 0.896], ["O", 0.118, 0.1194, 0.8824], ["Zr", 0.2299, 0.0324, 0.7412], ["O", 0.7842, 0.7649, 0.5125], ["O", 0.87, 0.8884, 0.9745], ["Zr", 0.9806, 0.7565, 0.8739], ["O", 0.8033, 0.865, 0.6685], ["O", 0.3669, 0.8842, 0.4856], ["O", 0.4079, 0.8468, 0.9826], ["O", 0.6059, 0.876, 0.922], ["O", 0.6989, 0.1521, 0.6043], ["Sc", 0.0772, 0.9823, 0.9277], ["O", 0.5942, 0.3896, 0.8614], ["Zr", 0.1116, 0.6333, 0.5441], ["Sc", 0.0463, 0.0097, 0.8293], ["O", 0.7568, 0.5227, 0.9374], ["O", 0.5304, 0.0983, 0.5], ["O", 0.2234, 0.0353, 0.8062], ["Zr", 0.527, 0.1644, 0.6295], ["Zr", 0.0934, 0.0637, 0.5631], ["O", 0.7081, 0.3494, 0.7616], ["Sc", 0.6687, 0.7144, 0.9342], ["O", 0.5913, 0.5772, 0.701], ["O", 0.246, 0.8497, 0.7646], ["Zr", 0.5736, 0.0223, 0.821], ["O", 0.4149, 0.8092, 0.6233], ["Sc", 0.6601, 0.6677, 0.5452], ["O", 0.0512, 0.7757, 0.9391], ["Sc", 0.0192, 0.547, 0.804], ["Zr", 0.2524, 0.2072, 0.9218], ["Zr", 0.4561, 0.3388, 0.83], ["O", 0.7559, 0.7891, 0.7503], ["O", 0.6919, 0.8922, 0.8344], ["O", 0.8039, 0.765, 0.8918], ["O", 0.907, 0.2504, 0.9371], ["Zr", 0.3057, 0.288, 0.6925], ["O", 0.4735, 0.472, 0.5106], ["O", 0.5189, 0.1911, 0.8026], ["Sc", 0.2477, 0.844, 0.6294], ["O", 0.9436, 0.8155, 0.813], ["Sc", 0.3851, 0.8688, 0.5528], ["O", 0.9844, 0.5232, 0.5133], ["O", 0.3361, 0.323, 0.9679], ["O", 0.9756, 0.9278, 0.608], ["O", 0.2547, 0.5562, 0.9379], ["Sc", 0.8344, 0.0328, 0.6323], ["O", 0.7369, 0.4163, 0.6761], ["O", 0.7251, 0.5133, 0.562], ["O", 0.8174, 0.3378, 0.8638], ["O", 0.4054, 0.1088, 0.9398], ["O", 0.5764, 0.6166, 0.897], ["O", 0.5934, 0.2731, 0.948], ["O", 0.2606, 0.7355, 0.5677], ["Sc", 0.3794, 0.5939, 0.5552], ["O", 0.1568, 0.6101, 0.7641], ["O", 0.1204, 0.1288, 0.4938], ["O", 0.8705, 0.0713, 0.6933], ["Zr", 0.3036, 0.8741, 0.8286], ["O", 0.7019, 0.0863, 0.7712], ["O", 0.6137, 0.6555, 0.9904], ["O", 0.0234, 0.9425, 0.5188], ["O", 0.2233, 0.4914, 0.5564], ["Sc", 0.4357, 0.9346, 0.9234], ["Sc", 0.4699, 0.642, 0.8473], ["O", 0.5693, 0.0245, 0.6688], ["O", 0.8824, 0.6027, 0.8453], ["O", 0.7394, 0.0696, 0.9468], ["Sc", 0.8787, 0.875, 0.548], ["Zr", 0.5072, 0.29, 0.5136], ["O", 0.0046, 0.8145, 0.7106], ["Zr", 0.772, 0.7418, 0.812], ["O", 0.1724, 0.686, 0.4901], ["O", 0.2457, 0.9255, 0.9396], ["Zr", 0.5836, 0.8676, 0.6305], ["Zr", 0.3197, 0.5103, 0.7556], ["O", 0.9446, 0.9486, 0.8846], ["O", 0.8654, 0.3715, 0.4733], ["Zr", 0.723, 0.5117, 0.873], ["Sc", 0.7111, 0.7066, 0.6942], ["O", 0.1445, 0.8694, 0.8625], ["Zr", 0.7714, 0.2277, 0.8045], ["O", 0.3273, 0.2743, 0.5117]]}, "structure_after_r2scan": {"lattice_angstrom": [[11.336, 0.0, 0.0], [0.0, 11.336, 0.0], [0.0, 0.0, 31.029]], "sites_fractional": [["Ga", 0.0285, 0.0186, 0.4656], ["Ga", 0.2305, 0.2305, 0.4696], ["Ga", 0.9801, 0.4838, 0.4559], ["Ga", 0.2613, 0.7755, 0.4559], ["Ga", 0.47, 0.9942, 0.4573], ["Ga", 0.7598, 0.2582, 0.4566], ["Ga", 0.5178, 0.5289, 0.4563], ["Ga", 0.7371, 0.7316, 0.4566], ["As", 0.1309, 0.3723, 0.4179], ["As", 0.3596, 0.1292, 0.4129], ["As", 0.1237, 0.8853, 0.4122], ["As", 0.3762, 0.6339, 0.4124], ["As", 0.6165, 0.3713, 0.4127], ["As", 0.8791, 0.1172, 0.417], ["As", 0.6212, 0.8787, 0.416], ["As", 0.8776, 0.6278, 0.411], ["Ga", 0.0012, 0.2489, 0.3689], ["Ga", 0.2479, 0.0013, 0.3645], ["Ga", 0.0023, 0.7534, 0.3659], ["Ga", 0.251, 0.4996, 0.3681], ["Ga", 0.4942, 0.2468, 0.3661], ["Ga", 0.7504, 0.9987, 0.368], ["Ga", 0.5034, 0.7538, 0.366], ["Ga", 0.7495, 0.4998, 0.3662], ["As", 0.125, 0.125, 0.3197], ["As", 0.375, 0.375, 0.3197], ["As", 0.125, 0.625, 0.3197], ["As", 0.375, 0.875, 0.3197], ["As", 0.625, 0.125, 0.3197], ["As", 0.875, 0.375, 0.3197], ["As", 0.625, 0.625, 0.3197], ["As", 0.875, 0.875, 0.3197], ["Ga", 0.0, 0.0, 0.274], ["Ga", 0.25, 0.25, 0.274], ["Ga", 0.0, 0.5, 0.274], ["Ga", 0.25, 0.75, 0.274], ["Ga", 0.5, 0.0, 0.274], ["Ga", 0.75, 0.25, 0.274], ["Ga", 0.5, 0.5, 0.274], ["Ga", 0.75, 0.75, 0.274], ["As", 0.125, 0.375, 0.2283], ["As", 0.375, 0.125, 0.2283], ["As", 0.125, 0.875, 0.2283], ["As", 0.375, 0.625, 0.2283], ["As", 0.625, 0.375, 0.2283], ["As", 0.875, 0.125, 0.2283], ["As", 0.625, 0.875, 0.2283], ["As", 0.875, 0.625, 0.2283], ["Ga", 0.0, 0.25, 0.1827], ["Ga", 0.25, 0.0, 0.1827], ["Ga", 0.0, 0.75, 0.1827], ["Ga", 0.25, 0.5, 0.1827], ["Ga", 0.5, 0.25, 0.1827], ["Ga", 0.75, 0.0, 0.1827], ["Ga", 0.5, 0.75, 0.1827], ["Ga", 0.75, 0.5, 0.1827], ["As", 0.125, 0.125, 0.137], ["As", 0.375, 0.375, 0.137], ["As", 0.125, 0.625, 0.137], ["As", 0.375, 0.875, 0.137], ["As", 0.625, 0.125, 0.137], ["As", 0.875, 0.375, 0.137], ["As", 0.625, 0.625, 0.137], ["As", 0.875, 0.875, 0.137], ["Ga", 0.0022, 0.0009, 0.09], ["Ga", 0.2478, 0.2491, 0.0866], ["Ga", 0.0024, 0.4978, 0.0874], ["Ga", 0.2465, 0.7437, 0.0901], ["Ga", 0.4992, 0.0048, 0.0924], ["Ga", 0.7472, 0.2543, 0.0876], ["Ga", 0.5053, 0.493, 0.0909], ["Ga", 0.7561, 0.7478, 0.0902], ["As", 0.1215, 0.3732, 0.0361], ["As", 0.3767, 0.1153, 0.0421], ["As", 0.12, 0.868, 0.0424], ["As", 0.3668, 0.6066, 0.0466], ["As", 0.6136, 0.3684, 0.0398], ["As", 0.8802, 0.1248, 0.042], ["As", 0.6322, 0.8866, 0.05], ["As", 0.8758, 0.6216, 0.0404], ["Ga", 0.0098, 0.2277, 0.9886], ["Ga", 0.2856, 0.9498, 0.0004], ["Ga", 0.9687, 0.7742, 0.9933], ["Ga", 0.2739, 0.4728, 0.9891], ["Ga", 0.4739, 0.232, 0.9834], ["Ga", 0.7667, 0.9855, 0.9977], ["Ga", 0.5023, 0.7459, 0.017], ["Ga", 0.7175, 0.5221, 0.9969], ["Sc", 0.2161, 0.4733, 0.8809], ["O", 0.52, 0.9699, 0.575], ["O", 0.435, 0.7503, 0.8008], ["O", 0.0797, 0.4109, 0.8403], ["O", 0.9761, 0.7103, 0.5786], ["Zr", 0.0068, 0.2806, 0.8769], ["O", 0.9272, 0.5425, 0.7559], ["O", 0.5722, 0.257, 0.6923], ["O", 0.6584, 0.6212, 0.8231], ["O", 0.701, 0.2576, 0.5149], ["O", 0.1593, 0.1669, 0.7], ["Sc", 0.4497, 0.8087, 0.7408], ["Sc", 0.8856, 0.9138, 0.731], ["O", 0.1276, 0.6414, 0.8705], ["O", 0.3287, 0.3061, 0.8732], ["O", 0.6408, 0.6132, 0.478], ["O", 0.799, 0.0082, 0.515], ["O", 0.4899, 0.9703, 0.7659], ["Zr", 0.9915, 0.173, 0.7207], ["O", 0.9183, 0.4129, 0.5949], ["Zr", 0.6669, 0.0647, 0.5458], ["O", 0.4788, 0.4392, 0.7768], ["O", 0.2337, 0.3833, 0.7463], ["O", 0.3756, 0.2296, 0.6361], ["O", 0.3713, 0.1496, 0.7256], ["O", 0.1988, 0.3704, 0.6416], ["O", 0.1408, 0.7176, 0.6534], ["Zr", 0.7381, 0.2301, 0.9168], ["O", 0.8656, 0.6308, 0.6613], ["O", 0.5024, 0.2775, 0.5732], ["Sc", 0.551, 0.1092, 0.7292], ["Zr", 0.0364, 0.3067, 0.6217], ["O", 0.6465, 0.6861, 0.6224], ["O", 0.0373, 0.0255, 0.7571], ["Zr", 0.3075, 0.3343, 0.5859], ["O", 0.967, 0.318, 0.6808], ["O", 0.4347, 0.9854, 0.8575], ["O", 0.1263, 0.1263, 0.967], ["O", 0.1641, 0.2284, 0.5777], ["O", 0.3701, 0.7749, 0.8841], ["O", 0.3476, 0.6727, 0.71], ["Sc", 0.8585, 0.4146, 0.7252], ["O", 0.6995, 0.1252, 0.8632], ["O", 0.4206, 0.5081, 0.6081], ["O", 0.4075, 0.4482, 0.6963], ["Zr", 0.9663, 0.7667, 0.6429], ["Sc", 0.7799, 0.5154, 0.6254], ["O", 0.7396, 0.9213, 0.5899], ["Sc", 0.8428, 0.4092, 0.5351], ["O", 0.2401, 0.9673, 0.5818], ["O", 0.36, 0.5193, 0.8402], ["O", 0.5675, 0.8126, 0.6917], ["Sc", 0.589, 0.4207, 0.7229], ["O", 0.4918, 0.7206, 0.542], ["Sc", 0.4662, 0.614, 0.66], ["O", 0.1362, 0.3473, 0.9193], ["O", 0.2462, 0.9116, 0.6883], ["Sc", 0.2242, 0.7332, 0.919], ["O", 0.9704, 0.1471, 0.6046], ["O", 0.9182, 0.2755, 0.7637], ["Zr", 0.1738, 0.7488, 0.7202], ["O", 0.9378, 0.1578, 0.8331], ["Sc", 0.7661, 0.9523, 0.8934], ["O", 0.1265, 0.1284, 0.8825], ["Zr", 0.2382, 0.0337, 0.7392], ["O", 0.7798, 0.7576, 0.5142], ["O", 0.8316, 0.8486, 0.9735], ["Zr", 0.988, 0.765, 0.8732], ["O", 0.8143, 0.8621, 0.6683], ["O", 0.3632, 0.8871, 0.4854], ["O", 0.4118, 0.8466, 0.9827], ["O", 0.6114, 0.8852, 0.9235], ["O", 0.7089, 0.1507, 0.6027], ["Sc", 0.0893, 0.9902, 0.9249], ["O", 0.608, 0.3893, 0.8671], ["Zr", 0.1083, 0.6251, 0.5446], ["Sc", 0.0495, 0.015, 0.8274], ["O", 0.7722, 0.5291, 0.9385], ["O", 0.5344, 0.1009, 0.4976], ["O", 0.2283, 0.0357, 0.805], ["Zr", 0.5523, 0.19, 0.6342], ["Zr", 0.0988, 0.0578, 0.5648], ["O", 0.7177, 0.369, 0.7663], ["Sc", 0.6879, 0.7307, 0.9379], ["O", 0.5877, 0.5931, 0.7077], ["O", 0.2662, 0.8538, 0.7632], ["Zr", 0.5757, 0.0358, 0.8211], ["O", 0.4214, 0.7939, 0.6247], ["Sc", 0.6551, 0.6601, 0.5442], ["O", 0.0506, 0.7828, 0.9394], ["Sc", 0.0324, 0.5518, 0.8037], ["Zr", 0.2611, 0.2133, 0.9231], ["Zr", 0.465, 0.3508, 0.8341], ["O", 0.7664, 0.7895, 0.7504], ["O", 0.6911, 0.9004, 0.8329], ["O", 0.8065, 0.7695, 0.8881], ["O", 0.9165, 0.2558, 0.9375], ["Zr", 0.2979, 0.2974, 0.693], ["O", 0.47, 0.4684, 0.5099], ["O", 0.5175, 0.2015, 0.8052], ["Sc", 0.2522, 0.8375, 0.6278], ["O", 0.9472, 0.8365, 0.8128], ["Sc", 0.3879, 0.863, 0.5503], ["O", 0.9828, 0.5199, 0.5146], ["O", 0.3438, 0.3317, 0.9687], ["O", 0.982, 0.9278, 0.6063], ["O", 0.2555, 0.5662, 0.9399], ["Sc", 0.843, 0.031, 0.6308], ["O", 0.7327, 0.4312, 0.6768], ["O", 0.7223, 0.5064, 0.5621], ["O", 0.8275, 0.3441, 0.8646], ["O", 0.4075, 0.1126, 0.9412], ["O", 0.5939, 0.6254, 0.8995], ["O", 0.606, 0.2683, 0.9515], ["O", 0.2595, 0.7282, 0.5681], ["Sc", 0.3766, 0.5879, 0.5556], ["O", 0.1734, 0.621, 0.7668], ["O", 0.1232, 0.1289, 0.4956], ["O", 0.8732, 0.0694, 0.6938], ["Zr", 0.3105, 0.8806, 0.8291], ["O", 0.7021, 0.1016, 0.7715], ["O", 0.6173, 0.6542, 0.9901], ["O", 0.0237, 0.9432, 0.5193], ["O", 0.2224, 0.4861, 0.558], ["Sc", 0.4411, 0.9336, 0.9234], ["Sc", 0.4805, 0.6503, 0.8515], ["O", 0.5671, 0.0349, 0.6649], ["O", 0.8938, 0.6147, 0.8427], ["O", 0.7583, 0.0692, 0.9452], ["Sc", 0.8787, 0.8705, 0.5475], ["Zr", 0.5107, 0.2894, 0.5119], ["O", 0.0089, 0.8088, 0.7105], ["Zr", 0.7755, 0.7506, 0.8134], ["O", 0.168, 0.6819, 0.4898], ["O", 0.2484, 0.9255, 0.9404], ["Zr", 0.5864, 0.8696, 0.629], ["Zr", 0.3313, 0.5206, 0.7544], ["O", 0.9483, 0.9558, 0.8866], ["O", 0.8679, 0.3707, 0.4717], ["Zr", 0.7316, 0.5204, 0.8745], ["Sc", 0.7185, 0.7105, 0.6942], ["O", 0.1516, 0.8752, 0.863], ["Zr", 0.7811, 0.2372, 0.8051], ["O", 0.3305, 0.2714, 0.5145]]}, "definitions": "The barrier for holes is the channel's valence edge less the insulator's, and that for electrons is the insulator's conduction edge less the channel's. By our own rule, the glass's valence edge passes over one filled level for every 20 anions, which in oxides usually puts it 0.2 to 0.7 eV under the highest, and with nitrogen can put it further. Its conduction edge passes over up to as many empty levels that are spread over fewer than ten atoms.", "run_times": ["r²SCAN and HSE06 on the channel's crystal in our DFT code (8 atoms): 46 s on 16 vCPUs (Intel Xeon).", "melt, quench and vibrations of the glass with PET-MAD, 6 runs (99 atoms): 992 to 1,340 s each on 4 vCPUs (Intel Xeon).", "r²SCAN relaxation of the glass in our DFT code, 6 runs (99 atoms): 78 to 622 s each on 16 vCPUs (AMD EPYC, Intel Xeon).", "levels of the glass in our DFT code, once with HSE06 and twice with dielectric-dependent PBE0, 6 runs (99 atoms): 232 to 508 s each on 16 vCPUs (AMD EPYC, Intel Xeon).", "melt and quench of the insulator on the channel with PET-MAD, 4 runs (232 atoms): 1,138 to 1,372 s each on 16 vCPUs (AMD EPYC).", "r²SCAN dynamics of the stack in our DFT code, 156 runs (232 atoms): 807 to 3,970 s each on 16 vCPUs (AMD EPYC, Intel Xeon).", "r²SCAN relaxation of the stack in our DFT code, 8 runs (232 atoms): 260 to 486 s each on 16 vCPUs (AMD EPYC)."]}